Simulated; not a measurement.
{"formula": "AcHS", "space_group": "P6_3/mmc", "property": "spin–orbit splittings at the band edges", "method": {"name": "r²SCAN with spin–orbit coupling", "program": "dft", "known_error": "In our tests on 11 semiconductors with no atom heavier than tellurium, r²SCAN's split-off energies were typically 5% under the measured ones (in Carrier and Wei, arXiv:cond-mat/0403409), while its gaps are usually too narrow, and its spin splittings have had only one test against measurement (Sakano et al., arXiv:1205.3005)."}, "notes": ["The bands, and so the gap, were made self-consistent with spin–orbit coupling, with no atom moved.", "The crystal has an inversion, which with time reversal keeps every level twofold, so no band's spins are split.", "The remaining notes are on the crystal's structure and ground state.", "The gap in r²SCAN is typically 20 to 30% too narrow, by our tests."], "caution": "Some of these results are doubtful; see the notes after them.", "structure": {"cell": {"a": 4.233, "c": 7.865}, "sites": [["Ac", "2c", "1/3", "2/3", 0.25], ["H", "2d", "1/3", "2/3", 0.75], ["S", "2a", 0, 0, 0]], "relaxed_in": "r²SCAN", "starting_structure": "a calculated one from the Alexandria database"}, "values": {"r²SCAN_gap_without_the_coupling_eV": 2.91, "r²SCAN_gap_with_the_coupling_eV": 2.83, "valence_top_at": "M", "conduction_bottom_at": "Γ", "valence_spin_splitting_meV": 0, "valence_spin_splitting_coefficient_α_eV_Å": 0, "conduction_spin_splitting_meV": 0, "conduction_spin_splitting_coefficient_α_eV_Å": 0}, "ground_state": {"method": "r²SCAN", "program": "dft", "energy_above_hull_meV_per_atom": 0, "magnetic_order": "none"}, "notes_on_the_results": {"notes": ["Without the coupling, the valence edge at M has three levels within 643 meV. With it, the second pair of levels there lies 557 meV lower than the first, and the third 895 meV lower. The closest fit to one threefold level has a split-off energy of 438 meV. That doesn't count as a value, since levels so far apart may be unrelated, and fit by chance.", "Without the coupling, the conduction edge isn't a threefold level that lies clear of the other bands, so it gets no split-off energy."]}, "run_times": {"this_property": ["r²SCAN+SOC single point with band energies (6 atoms, 108 k-points, with a search for the band edges over many further k-points): 17 s on 16 vCPUs (AMD EPYC)."]}}